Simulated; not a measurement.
{"formula": "ZrRhSb", "space_group": "F-43m", "property": "Seebeck coefficient against doping and temperature", "of": {"carriers": "electrons"}, "method": {"name": "Boltzmann equation at a constant relaxation time, on HSE06's bands with spin–orbit coupling, as our own script fitted them to its levels and r²SCAN's", "program": "The DFT code and BoltzTraP2 26.3.1", "known_error": "In our only tests with gaps over 1 eV in r²SCAN, on three oxides and TiCoSb, whose gaps reach 2.2 eV, it fell short of all 14 measured coefficients, typically by a third."}, "notes": ["BoltzTraP2 interpolated the bands from 142 k-points that symmetry leaves distinct, and misses further points near the edges by about 2 meV.", "In an intermetallic compound of a transition metal, HSE06 can make the gap far too wide.", "Each mass is that of one parabolic band with as many electrons and the same conductivity or Seebeck coefficient.", "While one sign of carrier conducts, the coefficient depends on how the relaxation time changes with energy, and not on its length. The second set of values has scattering in proportion to the density of states, which in doped crystals missed measurements by more, nearly always falling short, and sometimes had the wrong sign.", "Doping only moves the Fermi level in the static crystal's bands, which is crude at 10²¹ per cm³. Phonon drag and polarons are left out, and whether the crystal can be so doped or so heated isn't calculated.", "The remaining notes are on the crystal's structure and ground state.", "The gap in r²SCAN is typically 20 to 30% too narrow, by our tests."], "caution": "Some of these results are doubtful; see the notes after them.", "values": {"net_doping_per_cm3": [1e+18, 1e+19, 1e+20, 1e+21], "seebeck_coefficient_microvolt_per_K": {"300 K": [-647, -449, -254, -88], "600 K": [-731, -532, -335, -150], "900 K": [-778, -582, -385, -194]}, "seebeck_coefficient_with_scattering_by_density_of_states_microvolt_per_K": {"300 K": [-609, -411, -219, -67], "600 K": [-694, -495, -299, -121], "900 K": [-734, -543, -346, -158]}, "conductivity_over_relaxation_time_1e18_per_ohm_m_s": {"300 K": [0.022, 0.22, 2.2, 24], "600 K": [0.023, 0.23, 2.3, 24], "900 K": [0.024, 0.24, 2.4, 24]}, "undoped_seebeck_coefficient_microvolt_per_K": {"900 K": 212}, "undoped_seebeck_coefficient_with_scattering_by_density_of_states_microvolt_per_K": {"900 K": 614}, "undoped_conductivity_over_relaxation_time_1e18_per_ohm_m_s": {"900 K": 0.0016}, "undoped_carriers_of_each_sign_per_cm3": {"900 K": 2.5e+16}, "fermi_level_above_the_conduction_band_bottom_eV": {"300 K": [-0.13, -0.07, -0.01, 0.11], "600 K": [-0.31, -0.19, -0.07, 0.09], "900 K": [-0.51, -0.33, -0.15, 0.07]}, "conductivity_mass_in_electron_masses": {"300 K": [1.3, 1.3, 1.3, 1.2], "600 K": [1.2, 1.2, 1.2, 1.2], "900 K": [1.2, 1.2, 1.2, 1.2]}, "seebeck_mass_in_electron_masses": {"300 K": [3.3, 3.3, 3.2, 3.1], "600 K": [3.1, 3.1, 3.1, 3.1], "900 K": [3.1, 3.1, 3.1, 3.0]}, "highest_power_factor_over_relaxation_time_1e10_W_per_m_K2_s": {"300 K": 19, "600 K": 54, "900 K": 92}, "doping_at_that_power_factor_per_cm3": {"300 K": 5e+20, "600 K": 1e+21, "900 K": 1e+21}, "seebeck_coefficient_at_that_power_factor_microvolt_per_K": {"300 K": -133, "600 K": -150, "900 K": -194}, "gap_of_these_bands_eV": 1.49}, "structure": {"cell": {"a": 6.296}, "sites": [["Zr", "4a", 0, 0, 0], ["Rh", "4c", 0.25, 0.25, 0.25], ["Sb", "4b", 0.5, 0.5, 0.5]], "relaxed_in": "r²SCAN", "starting_structure": "a calculated one from the Materials Project"}, "ground_state": {"method": "r²SCAN", "program": "dft", "energy_above_hull_meV_per_atom": 0, "magnetic_order": "none"}, "notes_on_the_results": {"notes": ["The bands are r²SCAN's, corrected by a fit to HSE06's own levels at 58 k-points. Near the edges the fit misses a point that is left out of it by about 2 meV, on average.", "The bands have a gap of 1.49 eV, against a gap of 1.25 eV in r²SCAN with spin–orbit coupling.", "Within 0.3 eV of their bottom, the conduction bands have minima at X (3 valleys). Valleys with a barrier of under 15 meV between them count as one.", "The undoped values hang on the gap, and the coefficient above all on the assumption that electrons and holes have the same relaxation time. At 900 K they hold only for a perfect crystal, since a real one's defects can outnumber so few carriers. At 300 and 600 K the gap is too wide for the sums to give them.", "The highest power factor is sought among the dopings of 10¹⁷ to 10²¹ per cm³ that give the coefficient the carriers' own sign, and leave the Fermi level within 0.5 eV of the gap. At 600 and 900 K it is still rising at one of those limits."]}, "run_times": {"this_property": ["r²SCAN+SOC single point with band energies, 6 runs (3 atoms, 5×5×5 k-mesh): from 6 s (bands at 7 k-points) to 15 s (bands at 95 k-points) on 4 vCPUs (AMD EPYC), summing to 55 s.", "Gaussian-process model of a hybrid's correction to the bands, 3 runs: 1 to 2 s each on 4 vCPUs (AMD EPYC), summing to 5 s.", "HSE06+SOC single point with band energies, 2 runs (3 atoms, 5×5×5 k-mesh, light settings): 25 s (bands at 28 k-points) and 25 s (bands at 20 k-points) on 16 vCPUs (AMD EPYC).", "BoltzTraP2, band interpolation and Boltzmann transport (3 atoms, 12 bands, 142 irreducible k-points): 12 s on 4 vCPUs (AMD EPYC).", "BoltzTraP2, band interpolation and search for valleys (3 atoms, 12 bands, 142 irreducible k-points): 7 s on 4 vCPUs (AMD EPYC).", "Together these used 19 vCPU-minutes."]}}